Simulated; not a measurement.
{"material": "amorphous SiO₂/largely crystalline HfO₂ with an oxide layer of Sr, at 3.6×10¹⁴ cations/cm²", "family": "thinner and thicker dipole layers between amorphous silica and largely crystalline hafnia", "design": {"dopant": "Sr", "codopant": null, "share": 50, "cations": 4}, "added_cations_1e14_per_cm2": {"Sr": 3.63}, "method": "Learned potentials made this structure. NEP89 quenched the two films, and PET-MAD relaxed them, and then, with every mass set to 25 u, melted the middle of the stack at 5000 K, held it at 3200 K for 4.5 ps, cooled it to 1400 K in 9 ps and then to 100 K, and relaxed it. r²SCAN at 500 eV (PAW, Γ point, dipole correction) then relaxed it for up to 12 steps, towards 0.12 eV/Å. Atoms tagged 0 stayed where the potentials put them, and those tagged 2 moved as one body. The undoped stacks' and crystalline oxides' values were calculated beforehand in the DFT code, with the same PAW files. A threshold shift is the vacuum step of a blank, which is the same stack with a layer of HfO₂, less this stack's. The blank's layer has as many cations as this one. What HSE06 adds to the blank is taken from a blank with eight. No cell was tested for whether bonds still join the silica to the hafnia.", "check_against_measurements": "At this dose the method failed its check. With La, Al and Y, mean shifts from the blank were 0.165 V off, where predicting no shift gives 0.166, though the three came out in the measured order. From the stack with no layer, which wasn't the check's zero, they were 0.05 V off. The measured values were interpolated or scaled from other doses, and the other elements and quantities are unchecked at this one. Measured with Sr alone, in other stacks: the most negative of five caps of unknown dose (Kirsch et al., Applied Physics Letters, 2008), whose shifts were 0.25 to 0.6 V in size (Sivasubramani et al., VLSI Symposium 2007).", "limits": "There is no silicon channel, gate metal or fixed charge, and the layer was put at the interface by hand. The potentials have no explicit long-range electrostatics. PET-MAD's energies favour large dipoles more than r²SCAN's do, so it probably exaggerates differences between layers. The slab's free faces can set its gap. The melt's height is fixed by an assumed volume for each oxide, which the added thickness mostly repeats.", "note": "This is one small glass. Its step scatters from glass to glass by 0.6 to 1.2 V, depending on the layer, so only the mean of many is a prediction. A state's shares are as the DFT code divides it among the atoms, and another division would give other shares.", "zero_of_the_shifts": "The blank only adds HfO₂ to HfO₂, which should shift nothing, yet its vacuum step lies 0.21 ± 0.05 V from that of the stack with no layer, for an unknown cause. So the zero of these shifts is unsure by about that much, and those from the blank were mostly more negative than the measured ones.", "threshold_shift_of_all_cells_V": {"mean": -0.639, "standard_error": 0.076, "cells": 128, "mean_from_the_stack_with_no_layer": -0.425}, "r2SCAN": {"vacuum_step_hafnia_less_silica_eV": -0.642, "slab_gap_eV": 4.097, "highest_filled_state_shares": {"O": 0.95, "Si": 0.0, "Hf": 0.04, "Sr": 0.0}, "lowest_empty_state_shares": {"O": 0.43, "Si": 0.0, "Hf": 0.57, "Sr": 0.0}, "threshold_shift_V": -0.345, "largest_force_left_eV_per_angstrom": 0.166, "dopants": {"Sr": {"effective_coordination_number": 4.9, "oxygen_bond_angstrom": 2.513, "share_of_its_oxygens_on_Si": 0.53, "share_of_its_oxygens_on_Hf": 0.71}}, "Si_O_Si_bridges": 43, "oxygens_on_one_Si": 10, "O_O_bonds": 0}, "structure_from_the_learned_potentials": {"cell_angstrom": [10.5, 10.5, 28.0], "elements": "O O O O O O Si O O O O Si O Si O O O O O O Si Si O O O Si O O Si Si O O Si O O O Si Si O O O Si O Si O Si O O O O O Si Si Si O O Si Si O Si O Si O Si O O O Si O O O Si O O O Hf O O O Hf Hf Hf O O O Hf Hf O O O O O O O O O O O Hf O O Hf O Hf O Hf O O Hf Hf O O Hf O O Hf Hf Hf O O O O O Hf Hf Hf O O O O O O Hf O O O Hf Hf O O Hf Hf O O O O O Sr Sr Sr O Sr", "tags": "10001101011011010100010001101011110100110100101110011000110110110010001012112222121121221212222111111221211221212112211222212111121221121112221211111111", "positions_angstrom": [[10.447, 7.185, 10.99], [0.661, 9.747, 8.435], [6.392, 0.08, 6.17], [7.056, 6.276, 8.06], [9.283, 1.626, 12.102], [6.596, 4.562, 10.04], [3.548, 4.322, 8.682], [1.141, 0.5, 12.907], [1.014, 5.761, 5.812], [1.778, 9.268, 11.01], [4.219, 9.563, 12.99], [2.032, 4.522, 6.111], [3.894, 7.072, 11.757], [6.936, 9.23, 10.184], [0.21, 8.219, 6.317], [8.617, 2.144, 9.717], [8.786, 9.761, 7.16], [3.534, 5.419, 9.836], [6.623, 9.384, 8.584], [3.448, 2.837, 9.329], [7.683, 5.137, 8.991], [4.876, 8.258, 12.311], [4.848, 4.446, 7.713], [6.923, 8.059, 6.235], [3.56, 4.6, 5.459], [10.314, 6.055, 9.82], [4.806, 4.363, 11.837], [0.083, 6.417, 8.223], [1.556, 10.224, 9.72], [8.781, 2.547, 8.184], [8.153, 8.258, 10.589], [2.428, 5.074, 12.303], [3.662, 3.832, 16.022], [4.613, 3.515, 14.753], [0.452, 0.403, 6.057], [0.014, 4.842, 13.249], [10.4, 6.648, 6.613], [6.131, 1.59, 6.737], [0.635, 4.792, 10.439], [5.65, 7.422, 13.48], [1.228, 3.154, 5.662], [0.949, 4.479, 12.04], [7.602, 1.926, 7.297], [0.953, 1.858, 6.623], [8.588, 7.332, 13.169], [5.069, 4.354, 6.106], [8.758, 5.72, 10.007], [5.638, 8.707, 10.943], [6.67, 2.465, 11.492], [2.431, 1.623, 7.232], [10.278, 2.245, 7.677], [0.401, 1.474, 11.797], [7.989, 1.585, 11.08], [3.51, 1.493, 8.425], [5.62, 2.829, 5.786], [5.017, 1.381, 7.891], [9.207, 7.944, 11.787], [6.392, 4.099, 11.582], [8.871, 6.285, 6.127], [3.7, 5.522, 11.446], [0.714, 1.005, 10.294], [7.275, 6.494, 6.468], [7.136, 4.545, 12.921], [1.102, 9.348, 12.536], [2.263, 4.556, 7.723], [8.531, 4.134, 8.052], [7.341, 0.153, 10.849], [10.399, 9.663, 6.989], [6.222, 5.468, 5.713], [3.064, 0.186, 9.234], [1.586, 8.403, 13.71], [7.186, 9.444, 7.049], [2.845, 5.275, 16.038], [4.08, 10.363, 22.529], [0.789, 6.985, 18.921], [8.763, 3.904, 17.377], [9.316, 2.717, 20.527], [7.576, 7.923, 22.483], [7.582, 10.366, 22.531], [5.828, 3.964, 22.111], [5.898, 2.383, 18.309], [7.579, 1.306, 21.006], [10.1, 2.449, 17.439], [6.908, 2.59, 16.543], [4.078, 2.67, 22.478], [1.901, 8.908, 18.658], [4.082, 6.551, 21.005], [9.329, 0.187, 20.717], [6.541, 5.614, 15.795], [4.077, 5.114, 22.536], [10.473, 9.241, 17.965], [2.322, 2.71, 20.526], [0.583, 5.11, 22.541], [9.324, 7.964, 20.525], [5.831, 0.188, 20.714], [7.018, 4.207, 18.448], [9.638, 5.624, 17.455], [4.644, 3.971, 17.367], [2.12, 2.374, 18.321], [5.596, 7.751, 17.023], [7.397, 6.78, 18.826], [5.832, 9.216, 22.103], [5.825, 2.714, 20.523], [6.777, 3.741, 14.769], [7.578, 5.115, 22.541], [9.184, 7.581, 18.061], [5.787, 0.366, 17.324], [0.573, 2.668, 22.481], [9.326, 3.965, 22.115], [7.254, 7.448, 14.77], [5.831, 5.435, 20.721], [3.993, 1.762, 18.875], [7.579, 6.554, 21.011], [4.106, 6.26, 18.824], [3.824, 9.416, 18.637], [2.333, 9.212, 22.104], [0.583, 6.548, 21.008], [7.05, 0.574, 15.721], [1.578, 4.199, 18.405], [2.338, 7.96, 20.519], [7.572, 2.672, 22.484], [4.086, 7.921, 22.477], [9.331, 5.438, 20.729], [2.331, 5.923, 17.954], [4.079, 1.302, 21.003], [9.361, 0.478, 18.089], [6.678, 9.306, 14.97], [8.98, 0.537, 16.11], [0.872, 0.868, 18.883], [0.588, 7.919, 22.475], [6.625, 1.733, 14.143], [2.331, 5.432, 20.718], [9.33, 9.217, 22.109], [7.678, 1.475, 18.906], [7.912, 9.373, 18.286], [0.581, 10.359, 22.534], [5.896, 5.806, 17.787], [5.824, 9.106, 18.43], [2.248, 7.812, 17.03], [2.327, 0.184, 20.715], [0.578, 1.3, 21.008], [2.329, 3.964, 22.111], [2.581, 2.602, 16.3], [5.832, 7.963, 20.519], [8.785, 7.648, 16.079], [9.979, 9.29, 12.263], [1.165, 2.845, 12.125], [4.578, 1.476, 12.881], [0.169, 6.61, 14.798], [0.022, 2.351, 14.945], [8.733, 3.891, 15.363], [3.785, 8.28, 15.167]]}, "structure_after_r2SCAN": {"cell_angstrom": [10.5, 10.5, 28.0], "elements": "O O O O O O Si O O O O Si O Si O O O O O O Si Si O O O Si O O Si Si O O Si O O O Si Si O O O Si O Si O Si O O O O O Si Si Si O O Si Si O Si O Si O Si O O O Si O O O Si O O O Hf O O O Hf Hf Hf O O O Hf Hf O O O O O O O O O O O Hf O O Hf O Hf O Hf O O Hf Hf O O Hf O O Hf Hf Hf O O O O O Hf Hf Hf O O O O O O Hf O O O Hf Hf O O Hf Hf O O O O O Sr Sr Sr O Sr", "tags": "10001101011011010100010001101011110100110100101110011000110110110010001012112222121121221212222111111221211221212112211222212111121221121112221211111111", "positions_angstrom": [[10.385, 7.209, 10.984], [0.661, 9.747, 8.435], [6.392, 0.08, 6.17], [7.056, 6.276, 8.06], [9.309, 1.664, 12.084], [6.537, 4.521, 9.916], [3.548, 4.322, 8.682], [1.168, 0.495, 12.839], [1.014, 5.761, 5.812], [1.76, 9.231, 10.937], [4.034, 9.61, 12.773], [2.032, 4.522, 6.111], [3.984, 7.017, 11.801], [6.916, 9.259, 10.165], [0.21, 8.219, 6.317], [8.65, 2.074, 9.69], [8.786, 9.761, 7.16], [3.556, 5.434, 9.824], [6.623, 9.384, 8.584], [3.448, 2.837, 9.329], [7.683, 5.137, 8.991], [4.841, 8.34, 12.202], [4.848, 4.446, 7.713], [6.923, 8.059, 6.235], [3.56, 4.6, 5.459], [10.294, 6.077, 9.818], [4.826, 4.292, 11.771], [0.083, 6.417, 8.223], [1.556, 10.236, 9.698], [8.781, 2.547, 8.184], [8.107, 8.254, 10.514], [2.467, 5.057, 12.277], [3.787, 4.603, 15.835], [4.776, 4.399, 14.598], [0.452, 0.403, 6.057], [0.021, 4.911, 13.128], [10.4, 6.648, 6.613], [6.131, 1.59, 6.737], [0.679, 4.835, 10.378], [5.7, 7.764, 13.442], [1.228, 3.154, 5.662], [0.989, 4.509, 11.962], [7.602, 1.926, 7.297], [0.953, 1.858, 6.623], [8.517, 7.585, 13.149], [5.069, 4.354, 6.106], [8.751, 5.679, 10.028], [5.563, 8.762, 10.822], [6.736, 2.5, 11.435], [2.431, 1.623, 7.232], [10.278, 2.245, 7.677], [0.425, 1.486, 11.772], [8.028, 1.581, 11.071], [3.51, 1.493, 8.425], [5.62, 2.829, 5.786], [5.017, 1.381, 7.891], [9.158, 8.036, 11.736], [6.412, 4.119, 11.474], [8.871, 6.285, 6.127], [3.748, 5.484, 11.435], [0.748, 1.039, 10.262], [7.275, 6.494, 6.468], [7.243, 4.806, 12.63], [1.039, 9.374, 12.427], [2.263, 4.556, 7.723], [8.531, 4.134, 8.052], [7.306, 0.159, 10.905], [10.399, 9.663, 6.989], [6.222, 5.468, 5.713], [3.064, 0.186, 9.234], [1.414, 8.363, 13.572], [7.186, 9.444, 7.049], [2.964, 6.045, 15.873], [4.202, 11.133, 22.241], [0.854, 7.72, 18.663], [8.884, 4.519, 17.227], [9.438, 3.486, 20.24], [7.698, 8.693, 22.196], [7.704, 11.136, 22.244], [5.95, 4.734, 21.824], [5.982, 3.078, 18.072], [7.701, 2.075, 20.718], [10.345, 3.14, 17.236], [7.048, 3.286, 16.344], [4.2, 3.44, 22.191], [2.038, 9.762, 18.421], [4.204, 7.32, 20.718], [9.451, 0.956, 20.43], [6.688, 6.248, 15.656], [4.199, 5.883, 22.249], [10.587, 9.942, 17.655], [2.444, 3.48, 20.238], [0.705, 5.88, 22.253], [9.446, 8.734, 20.238], [5.953, 0.957, 20.426], [7.136, 4.919, 18.249], [9.687, 6.287, 17.241], [4.746, 4.699, 17.197], [2.175, 3.128, 18.024], [5.839, 8.468, 16.635], [7.497, 7.558, 18.572], [5.954, 9.985, 21.816], [5.947, 3.483, 20.235], [6.858, 4.408, 14.59], [7.7, 5.885, 22.253], [9.32, 8.29, 17.818], [5.895, 1.069, 17.128], [0.695, 3.438, 22.194], [9.448, 4.735, 21.828], [7.174, 8.201, 14.784], [5.953, 6.204, 20.434], [4.068, 2.496, 18.596], [7.701, 7.323, 20.723], [4.266, 7.061, 18.562], [3.987, 10.139, 18.423], [2.455, 9.982, 21.816], [0.705, 7.317, 20.721], [7.176, 1.238, 15.563], [1.686, 4.963, 18.133], [2.46, 8.729, 20.231], [7.694, 3.442, 22.196], [4.208, 8.691, 22.189], [9.453, 6.208, 20.441], [2.437, 6.71, 17.798], [4.201, 2.071, 20.716], [9.512, 1.161, 17.848], [6.711, 10.12, 14.525], [9.119, 1.262, 15.872], [1.054, 1.491, 18.598], [0.71, 8.688, 22.188], [6.65, 2.386, 14.049], [2.453, 6.202, 20.431], [9.452, 9.986, 21.821], [7.84, 2.247, 18.62], [8.026, 10.126, 18.005], [0.703, 11.129, 22.247], [6.047, 6.479, 17.585], [5.944, 9.769, 18.161], [2.407, 8.58, 16.88], [2.449, 0.954, 20.427], [0.7, 2.07, 20.721], [2.451, 4.734, 21.824], [2.714, 3.364, 16.046], [5.954, 8.732, 20.231], [8.841, 8.377, 15.877], [9.934, 9.424, 12.055], [1.15, 2.874, 12.104], [4.913, 1.328, 12.771], [-0.167, 6.722, 14.69], [0.118, 2.95, 14.724], [8.867, 4.582, 15.221], [3.511, 8.288, 14.828]]}, "run_times": ["melt and quench of 2 cells with the learned potential PET-MAD, 64 runs (152 atoms): 2,214 to 6,472 s each on 4 vCPUs (AMD EPYC, Intel Xeon).", "r²SCAN relaxation, 128 runs (152 atoms): 79 to 532 s each on 16 vCPUs (AMD EPYC, Intel Xeon).", "HSE06 single point, 4 runs (152 atoms): 392 to 471 s each on 16 vCPUs (AMD EPYC)."]}